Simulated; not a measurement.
{"formula": "V4WAl", "space_group": "Cmmm", "property": "relaxed structure and formation energy", "method": {"name": "r²SCAN", "program": "dft", "known_error": "On magnetic metals in our tests, it missed measured formation enthalpies by 0.08 eV per atom and volumes by 2% on average. Its competing phases and elements may have used any of our builds. Put on one zero, their energies agreed within 0.13 meV per atom in nine of ten, but about one magnetic run in fifty ended in another state."}, "notes": ["A learned potential took the relaxation's first steps, and DFT finished it. No distortion of lower symmetry was looked for, except any that an order of spins or orbitals brings, so the crystal may be unstable against one.", "The values with spin–orbit coupling rest on a further run, with no atom moved and the spins started along c. All the others leave it out.", "The hull is built from a list of measured and predicted phases of these elements, in the same method. Most of those were relaxed by a learned potential and then loosely by DFT, which in a few left the potential's cell as it was.", "In our tests the cohesive energies of 22 transition metals missed by 0.4 eV per atom on average, and a compound carries its elements' errors in proportion.", "The states at the Fermi level are averaged over about 0.1 eV.", "A label such as V1 counts that element's sites, in the structure's order.", "The formation energy is relative to bcc V, bcc W and fcc Al.", "Our list of phases has no other structure of this formula, so none was compared."], "caution": "Some of these results are doubtful; see the notes after them.", "structure": {"cell": {"a": 4.294, "b": 9.068, "c": 4.335}, "sites": [["V", "4i", 0, 0.3291, 0], ["V", "4j", 0, 0.1754, 0.5], ["W", "2a", 0, 0, 0], ["Al", "2c", 0.5, 0, 0.5]], "relaxed_in": "r²SCAN", "before_relaxation": {"source": "a calculated one from the Alexandria database", "space_group": "Cmmm", "cell": {"a": 4.33, "b": 9.067, "c": 4.34}, "sites": [["V", "4i", 0, 0.3277, 0], ["V", "4j", 0, 0.1742, 0.5], ["W", "2a", 0, 0, 0], ["Al", "2c", 0.5, 0, 0.5]]}}, "values": {"formation_energy_eV_per_atom": -0.12, "energy_above_hull_meV_per_atom": 93, "cohesive_energy_eV_per_atom": 5.16, "band_gap_eV": 0.0, "states_at_fermi_level_per_eV_per_atom": 0.9, "unenhanced_sommerfeld_coefficient_mJ_per_K2_per_mol_of_atoms": 2.12, "density_g_per_cm3": 8.16, "volume_Å3_per_atom": 14.07, "magnetic_order": "antiferromagnetic", "kind_of_order_is_decided_in_this_method": false, "net_moment_μB_per_formula_unit": 0.0, "formation_energy_with_spin_orbit_eV_per_atom": -0.115, "band_gap_with_spin_orbit_eV": 0.0, "states_at_fermi_level_with_spin_orbit_per_eV_per_atom": 0.91, "dimensions_of_bonding": 3, "is_polar": false, "nearest_neighbours_Å": {"V–V": 2.54, "V–W": 2.65, "V–Al": 2.66}, "neighbours": {"V1": "9 V (4 at 2.58, 4 at 3.05 and 1 at 3.10 Å), 3 W (2 at 2.65 and 1 at 2.98 Å) and 2 Al at 2.66 Å", "V2": "9 V (4 at 2.54 to 2.58 and 5 at 3.05 to 3.18 Å), 3 Al (2 at 2.67 and 1 at 2.94 Å) and 2 W at 2.69 Å", "W": "10 V (4 at 2.65, 4 at 2.69 and 2 at 2.98 Å) and 4 Al at 3.05 Å", "Al": "10 V (4 at 2.66, 4 at 2.67 and 2 at 2.94 Å) and 4 W at 3.05 Å"}, "lowest_mixture_of_other_formulas": [{"formula": "V3Al", "space_group": "Fm-3m", "share_of_atoms": 0.667, "formation_energy_eV_per_atom": -0.278, "structure_is_from": "our own calculations"}, {"formula": "VW", "space_group": "Imma", "share_of_atoms": 0.333, "formation_energy_eV_per_atom": -0.083, "structure_is_from": "OQMD"}], "energy_above_that_mixture_meV_per_atom": 93}, "notes_on_the_results": {"notes": ["The magnetic order is undecided, since the lowest states are too close to rank with confidence. DFT often gives a metal weak moments that the real one lacks, so this one's may not be real.", "In its magnetic order, a distortion strains the crystal by up to 0.3% and shifts atoms by up to 0.02 Å, which is averaged out in the structure that is given."]}, "run_times": {"relaxation_and_ground_state": ["The learned potential PET-OMat, first guess at the structure, which DFT may not use (6 atoms): 12 s on 4 vCPUs (AMD EPYC).", "r²SCAN single point, 15 runs: from 7 s (6 atoms, 120 k-points, spin-polarised) to 56 s (12 atoms, 192 k-points, spin-polarised, light settings) on 4 vCPUs (AMD EPYC), summing to 6.7 min.", "r²SCAN single point, 15 runs (spin-polarised): from 10 s (12 atoms, 192 k-points, light settings) to 32 s (12 atoms, 576 k-points) on 16 vCPUs (AMD EPYC), summing to 4.0 min.", "r²SCAN relaxation, 4 runs (spin-polarised): from 16 s (6 atoms, 480 k-points, 6 steps) to 34 s (12 atoms, 240 k-points, 6 steps) on 16 vCPUs (AMD EPYC), summing to 1.8 min.", "r²SCAN relaxation (6 atoms, 480 k-points, 5 steps): 21 s on 4 vCPUs (AMD EPYC).", "r²SCAN single point, 3 runs (12 atoms, 210 k-points, spin-polarised, light settings): 79 s to 2.0 min each on 4 vCPUs (AMD EPYC), summing to 4.8 min.", "r²SCAN single point, 2 runs (12 atoms, 192 k-points, spin-polarised, light settings): 49 to 50 s each on 16 vCPUs (AMD EPYC).", "r²SCAN single point with band energies (12 atoms, 576 k-points, bands at 387 k-points, spin-polarised): 44 s on 16 vCPUs (AMD EPYC).", "r²SCAN single point with density of states (12 atoms, 147 k-points, 1,176-point k-mesh for the density of states, spin-polarised): 16 s on 16 vCPUs (AMD EPYC).", "r²SCAN+SOC single point with density of states (12 atoms, 147 k-points, 1,176-point k-mesh for the density of states): 96 s on 16 vCPUs (AMD EPYC).", "Together these used 3.5 vCPU-hours."]}}